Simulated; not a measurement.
{"formula": "Zr3Ir2In3", "space_group": "P-62m", "property": "optical response and colour of a metal", "method": {"name": "r²SCAN", "program": "dft", "known_error": "In our tests on 21 metals, its reflectance near 633 nm missed the measured one by 4 percentage points in the median, but by 19 to 28 in copper, TiN and AuAl₂, and in an earlier test by 38 in VN."}, "notes": ["The spectrum is that of independent particles, without local fields or spin–orbit coupling. The free electrons' damping isn't calculated, but taken as 0.1 eV. The transitions between bands are smeared by 0.1 eV, and their lifetimes, which would smooth peaks and dips, are left out.", "A reflectance is a flat surface's at normal incidence, and the colour is that of its mirror reflection in daylight. They and ε are means over polarisations. The film is free-standing and has that mean ε, and the sunlight is AM1.5G. The sphere is far smaller than the wavelength, and a value for a range is a mean over photon energy.", "The lowest plasmon is taken as the first energy at which ε₁ rises through zero with an ε₂ under 2, or under 5 if that zero is sharp. The strongest peak of energy loss can lie far higher. Over 8 eV ε₁ often grazes zero, so the plasmon can be many eV wide, and another zero could have counted. Its energy hasn't been tested against measurement."], "values": {"unscreened_plasma_energy_of_free_electrons_eV": 3.39, "least_unscreened_plasma_energy_over_polarisations_eV": 2.21, "polarisation_of_plasmon_and_onset": "along c", "lowest_plasmon_eV": 14.66, "interband_onset_eV": null, "reflectance_percent": {"450 nm": 53, "550 nm": 59, "633 nm": 57, "650 nm": 58}, "permittivity_at_633_nm": {"ε1": 1.7, "ε2": 27}, "interband_ε2": {"0.5 eV": 39, "0.75 eV": 46, "1 eV": 54, "1.25 eV": 37, "1.5 eV": 30, "2 eV": 27, "3 eV": 15, "5 eV": 11}, "colour_CIELAB": {"L*": 80, "a*": -1, "b*": 5, "C*": 5}, "sunlight_absorbed_by_an_opaque_piece_percent": 41, "daylight_through_a_10_nm_film_percent": 18, "width_of_hyperbolic_range_eV": 0.04, "absorption_of_a_small_sphere_in_water_um2_per_um3": {"400 to 700 nm": 13, "700 to 1350 nm": 4.1}, "mean_interband_ε2_from_800_to_2500_nm": 42}, "structure": {"cell": {"a": 7.512, "c": 3.301}, "sites": [["Zr", "3f", 0.4227, 0, 0], ["Ir", "2d", "1/3", "2/3", 0.5], ["In", "3g", 0.7686, 0, 0.5]], "relaxed_in": "r²SCAN", "starting_structure": "a calculated one from the Open Quantum Materials Database"}, "ground_state": {"method": "r²SCAN", "program": "dft", "energy_above_hull_meV_per_atom": 0, "magnetic_order": "none"}, "notes_on_the_results": {"notes": ["The free electrons' plasma energy is 3.39 eV (2.2 across c and 5.0 along c). The plasmon is given for light polarised along c, where the crystal conducts best. That polarisation's ε₁ first rises through zero at 1.42 eV, but with an ε₂ of 22 that is too damped to count as a plasmon. The lowest zero that is sharp, or has little loss, is the plasmon at 14.66 eV.", "Up to 8 eV, the mean ε₂ of the transitions between bands has a local peak of 55 at 0.9 eV. For light polarised along c, the ε₂ of the transitions between bands is already over 1 at 0.3 eV, the lowest energy that is looked at, so no onset is given. A clear window, in which it stays under 1 just above the plasmon, is looked for only where the plasmon lies under 5 eV.", "At 633 nm, depending on the polarisation, it reflects 58% across c and 56% along c, a contrast of 3 points by the unrounded values.", "The absorption of a small sphere of it in water has no strong, clear peak between 0.5 and 5 eV, but rises to 45 μm² per μm³ by 5 eV. The sphere's plasmon needs ε₁ near −3.5 and a small ε₂.", "From 0.3 eV, the lowest energy that is looked at, to 1.42 eV, ε₁ is negative for one polarisation and positive for another, and that is the widest of several such stretches. But to count as hyperbolic it has to be larger in size than ε₂ in both, and no such range is 0.05 eV wide. Within that stretch it comes nearest at 0.42 eV, where ε is 40 + 37i across c and −83 + 74i along c."]}, "run_times": {"this_property": ["r²SCAN single point with independent-particle optics (8 atoms, 468 k-points, 72 empty bands, k·p interpolation between the k-points): 40 min on 4 vCPUs (AMD EPYC)."]}}